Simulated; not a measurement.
{"formula": "Cs2(H3PO4)(SeO4)", "space_group": "P2_1/c", "property": "effective masses", "method": {"name": "r²SCAN without spin–orbit coupling or phonons, as the bare bands' conductivity masses, averaged over each edge's carriers at 300 K", "program": "The DFT code and BoltzTraP2 26.3.1", "known_error": "We have no test on bands as narrow as its holes', whose masses depend strongly on the functional, and whose real carriers often hop as small polarons, while in our tests the electrons' masses of 12 semiconductors were 8% off HSE06's."}, "notes": ["A carrier's mass is the harmonic mean over directions.", "The distance to the next band is the least at one k-point, among the states within 0.1 eV of the edge.", "A density-of-states mass gives the effective density of states at 300 K, and can lie under the conductivity mass where a band isn't parabolic.", "Values are capped at 50 mₑ. A heavier mass is only rough, and the interpolation's noise can make it far too light.", "Coordinates of k are in the reciprocal axes of the conventional cell.", "The remaining notes are on the crystal's structure and ground state.", "The gap in r²SCAN is typically 20 to 30% too narrow, by our tests."], "caution": "Some of these results are doubtful; see the notes after them.", "structure": {"cell": {"a": 12.243, "b": 7.906, "c": 10.163, "beta": 90.7}, "sites": [["Cs", "4e", 0.0567, 0.1581, 0.3288], ["Cs", "4e", 0.4446, 0.6574, 0.6778], ["H", "4e", 0.1899, 0.0531, 0.0681], ["H", "4e", 0.2354, 0.5098, 0.2678], ["H", "4e", 0.298, 0.626, 0.928], ["P", "4e", 0.1751, 0.6675, 0.4346], ["Se", "4e", 0.3192, 0.1592, 0.5633], ["O", "4e", 0.0863, 0.7058, 0.9244], ["O", "4e", 0.1705, 0.5719, 0.5702], ["O", "4e", 0.1685, 0.5266, 0.3263], ["O", "4e", 0.1996, 0.2471, 0.0804], ["O", "4e", 0.2928, 0.7444, 0.4236], ["O", "4e", 0.3206, 0.061, 0.4193], ["O", "4e", 0.3336, 0.0159, 0.6815], ["O", "4e", 0.4191, 0.2043, 0.0721]], "relaxed_in": "r²SCAN", "starting_structure": "a calculated one from the Materials Project"}, "values": {"electron_mass_mₑ": 0.71, "electron_masses_by_direction_mₑ": {"along b": 0.62, "at 8° from c": 0.69, "at 8° from the normal to the bc plane": 0.86}, "electron_density_of_states_mass_mₑ": 0.69, "effective_density_of_conduction_states_at_300_K_per_cm3": 1.4e+19, "conduction_bottom_at": "Γ", "distance_to_the_next_conduction_band_eV": 0.51, "hole_mass_mₑ": "over 50", "hole_masses_by_direction_mₑ": {"along [10−1]": 45, "at 9° from [101]": "over 50", "along b": "over 50"}, "hole_density_of_states_mass_mₑ": 27, "effective_density_of_valence_states_at_300_K_per_cm3": 3.6e+21, "valence_top_at": "near k = (0.46, 0.25, 0.25)", "distance_to_the_next_valence_band_eV": 0.0}, "ground_state": {"method": "r²SCAN", "program": "dft", "energy_above_hull_meV_per_atom": 0, "magnetic_order": "none"}, "notes_on_the_results": {"notes": ["The valence band comes within 0.02 eV of its top at Γ too.", "Holes, whose edge lies at a point near k = (0.46, 0.25, 0.25): 45.3 mₑ along [10−1], 79 at 9° from [101] and 130 along b, with a harmonic mean of 71. Their band comes within 0.02 eV of that edge at Γ, where the gap counts as direct. Their density-of-states mass, with all bands and valleys, is 27.5 mₑ. At the edge's own wavevector, the next band lies 0.02 eV lower. Among the states within 0.1 eV of the edge, that vertical distance falls to zero.", "A check of the slopes at some points suggests that the interpolation makes the holes about 11% too heavy."]}, "run_times": {"this_property": ["r²SCAN single point with band energies, 6 runs (60 atoms, 12 k-points): from 11 s (bands at 1 k-point) to 2.2 min (bands at 320 k-points) on 16 vCPUs (AMD EPYC), summing to 7.7 min.", "BoltzTraP2, band interpolation and Boltzmann transport (60 atoms, 20 bands, 216 irreducible k-points): 6 s on 4 vCPUs (AMD EPYC).", "Together these used 2.1 vCPU-hours."]}}